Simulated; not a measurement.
{"formula": "C18H36Cl4N8O6Pt", "space_group": "P-1", "property": "refractive index and optical absorption", "method": {"name": "r²SCAN+rVV10 by independent particles, moved to HSE06's gap, without excitons, local fields, phonons or spin–orbit coupling", "program": "dft", "known_error": "In our tests on three crystals of molecules or rare-gas atoms the refractive index was 6 to 9% too high, partly because their relaxed cells are denser than the measured ones."}, "notes": ["If p, d or f levels of Pt form a band edge, spin–orbit coupling mixes them, which can brighten a weak or forbidden transition, though not one that parity forbids, and can shrink the spread between polarisations.", "If this gap lies between the filled and the empty d levels of Pt, excitations within that shell can absorb light far below it.", "The onsets rest on HSE06's gap, which is too narrow in such crystals, and leave out excitons, which lower a real edge and so take back much of that error, or reverse it. In our two tests, that gap lay 0.3 and 0.4 eV above the measured edge of absorption.", "Coordinates of k are in the reciprocal axes of the conventional cell.", "The remaining notes are on the crystal's structure and ground state.", "In a crystal of molecules, the gap in r²SCAN+rVV10 was typically 35 to 45% narrower than by G₀W₀ in our tests."], "caution": "Some of these results are doubtful; see the notes after them.", "values": {"refractive_index_at_long_wavelengths": 1.73, "electronic_permittivity": 3.0, "refractive_index_at_589_nm": 1.78, "refractive_index_at_589_nm_by_polarisation": {"at 24° from b": 1.7, "at 20° from a": 1.71, "at 40° from c": 1.91}, "birefringence_at_long_wavelengths": 0.174, "birefringence_at_589_nm": 0.209, "abbe_number": 21, "onset_of_direct_absorption_at_1_per_μm_eV": 3.46, "onset_above_band_gap_eV": 0.17, "onset_of_direct_absorption_at_10_per_μm_eV": 4.37, "direct_absorption_at_589_nm_per_μm": 0, "efficiency_of_an_ideal_solar_cell_0.5_μm_thick_by_direct_absorption_percent": 0.8}, "structure": {"cell": {"a": 6.885, "b": 8, "c": 13.722, "alpha": 104.74, "beta": 98.55, "gamma": 95.78}, "sites": [["N", "2i", 0.1913, 0.4978, 0.7563], ["N", "2i", 0.2077, 0.9755, 0.1139], ["N", "2i", 0.323, 0.7871, 0.4631], ["N", "2i", 0.4233, 0.0234, 0.2904], ["H", "2i", -0.0305, 0.541, 0.393], ["H", "2i", -0.0475, 0.6151, 0.7051], ["H", "2i", 0.191, 0.3442, 0.8553], ["H", "2i", 0.1624, 1.0002, 0.5569], ["H", "2i", 0.1837, 0.0355, 0.6922], ["H", "2i", 0.1778, 0.6673, 0.6642], ["H", "2i", 0.2262, 0.183, 0.4264], ["H", "2i", 0.2132, 0.0673, 0.1814], ["H", "2i", 0.2749, 0.7174, 0.9666], ["H", "2i", 0.2943, 0.5953, 0.0578], ["H", "2i", 0.3164, 0.1864, 0.6443], ["H", "2i", 0.241, 0.6671, 0.3238], ["H", "2i", 0.363, 0.3543, 0.3959], ["H", "2i", 0.3568, 0.3669, 0.5259], ["H", "2i", 0.4315, 0.6986, 0.821], ["H", "2i", 0.4635, 0.4943, 0.8446], ["H", "2i", 0.5125, 0.7142, 0.0382], ["H", "2i", 0.478, 0.5222, 0.7222], ["Pt", "1a", 0, 0, 0], ["C", "2i", 0.0972, 0.3838, 0.7955], ["C", "2i", 0.0813, 0.563, 0.6783], ["C", "2i", 0.2623, 0.0478, 0.6303], ["C", "2i", 0.3287, 0.8658, 0.1214], ["C", "2i", 0.361, 0.2786, 0.4518], ["C", "2i", 0.3545, 0.7137, 0.0401], ["C", "2i", 0.4031, 0.5573, 0.7877], ["C", "2i", 0.4349, 0.9494, 0.632], ["C", "2i", 0.4605, 0.8129, 0.5427], ["O", "2i", 0.0813, 0.6768, 0.2311], ["O", "2i", 0.3535, 0.6657, 0.3794], ["O", "2i", 0.4523, 0.8823, 0.2097], ["Cl", "2i", 0.1219, 0.2974, 0.0578], ["Cl", "2i", 0.2091, 0.9672, 0.8802]], "relaxed_in": "r²SCAN+rVV10", "starting_structure": "a measured one from the Crystallography Open Database"}, "ground_state": {"method": "r²SCAN+rVV10", "program": "dft", "energy_above_hull_meV_per_atom": 299, "magnetic_order": "none"}, "notes_on_the_results": {"notes": ["Every transition is moved up by 0.97 eV, which makes the least direct gap 3.29 eV, as in HSE06. That is also its band gap.", "The transition across r²SCAN+rVV10's least direct gap, at the zone-boundary point k = (0.5, 0, 0), is forbidden or nearly so: its Kane energy 2|p|²/m is under 0.01 eV. The first transition at that point whose mean Kane energy is 1 eV or more lies 1.31 eV higher.", "Some polarisation reaches 1 per μm at 3.41 eV, but from 3.55 to 3.81 eV none does, and only at 4.24 eV do they all. The first polarisation lies at 38° from a and the last at 26° from b, 71° apart. In between, the strongest absorption falls back to 0.16 per μm, at 4.06 eV.", "Up to 10 eV, the mean ε₂, smoothed by 0.1 eV, has 6 peaks, of which the lowest in energy and the most prominent are 4.6 at 4.6 eV, 2.1 at 5.9 eV, 2.5 at 6.7 eV and 1.9 at 7.5 eV.", "A weaker band lies below the main absorption, and the onset at 1 per μm may be either's.", "The remaining notes are on the crystal's structure and ground state.", "The crystal's relaxation moved far from the starting structure.", "Its volume ends 8% smaller than in the measured structure from which it began. The calculation leaves out thermal and zero-point expansion."]}, "run_times": {"this_property": ["HSE06 single point with band energies (73 atoms, 12 k-points, bands at 6 k-points): 70 s on 32 vCPUs (Intel Xeon).", "r²SCAN+rVV10 single point with independent-particle optics (73 atoms, 24 k-points, 294 bands, k·p interpolation between the k-points): 2.3 min on 16 vCPUs (Intel Xeon).", "r²SCAN+rVV10 single point with independent-particle optics (73 atoms, 24 k-points, 1 k-point for the optics, 99 empty bands): 36 s on 16 vCPUs (AMD EPYC).", "Together these used 83 vCPU-minutes."]}}